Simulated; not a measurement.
{"film": "amorphous In–Ga–Zn oxide (In:Ga:Zn = 1:3:2)", "defect": "an oxygen vacancy", "series": "Oxygen vacancies in amorphous In–Ga–Zn oxide (In:Ga:Zn = 1:3:2), from site to site", "method": "Plane-wave PAW DFT in our DFT code, at the one k-point (¼, ¼, ¼) and at the film's own fixed lattice. r²SCAN found the structures, with the middle of a smooth cutoff at 330 eV in the searches and then at 540 eV. HSE06, DD-PBE0 and HISS are single points at those structures, at 510 eV. DD-PBE0 has 1/ε∞ = 0.294 of exact exchange, by the film's calculated ε∞, and HISS is a double range-separated hybrid. An even number of electrons was relaxed without spin, and then tested for a lower magnetic state in r²SCAN, but in the hybrids only at saddles with a narrow gap. \"HSE06, relaxed\" is no single point, but has each structure converged again in HSE06. At each charge DFT relaxed starting structures about the site, and for a full shell that stayed there a learned potential proposed more. The lowest form at the site was taken, which needn't be the lowest in the cell. Where hops were searched, it then settled, step by step, into any lower minimum that it reaches with its electrons kept, either over less than 0.2 eV or, if that minimum is no hop away, by a way no higher than its lowest hop. Values are for the settled form unless they say otherwise. A vacancy lies at that O site of the perfect film which is left over when all O are matched to those by the least movement, so it can move while trapped electrons stay on some of the same metals. An ionised one often settles at another site, and its main level then includes that move. Annealing, which wasn't done, would let an ionised one find lower sites and the glass close up further about it, and so raise its levels. A formation energy has the Fermi level at the conduction edge, counts O from ½O₂ and H from ½H₂ at rest, and has Kumagai and Oba's correction for a charge's images. A level (q/q′) is the Fermi level at which those charges tie. Levels are counted from the same method's conduction edge in the perfect cell, with its atoms at rest, so a negative one is in the gap and a positive one in the band. That edge is at Γ, from a 2×2×2 mesh. Electrons that spread over more than a quarter of the atoms are the band's, and give no value. Atoms' shares and charges, lengths and harmonic wavenumbers are r²SCAN's. A free energy adds the ideal gas and three modes for each atom that comes or goes, and no other change in the film's vibrations or edges. To see whether the glass itself had relaxed, each full shell's form was undone, with any missing O put back in the best of up to 25 holes. A form one hop away wasn't, and may include such a gain. It's the end of one of the lowest few hops, and others may end lower. In, Ga and Zn count as bonded to O within 2.65, 2.35 and 2.5 Å, and to H within 2.45, 2.2 and 2.25. A bond to O is broken or made if it passes that by 0.15 Å on both sides. Coordinates are in Å from the O, the vacant site, the H or the middle of two H.", "film's_making": "The film is modelled by 8 cubic, periodic and stoichiometric cells of 168 atoms, with no surface and no hydrogen of their own. A learned potential cooled each from a melt, at 10 K/ps from 1,900 to 700 K, at no pressure. r²SCAN relaxed the cells to zero pressure, though a cube keeps a shear stress of about 1 GPa, and aged them: it put a vacancy (neutral, and +2) or a proton at each O, or a hydride beside each metal atom, relaxed, undid that and relaxed again, and kept any form that was over 0.04 eV lower with no O–O or metal–metal bond. A wider search can still find lower ones. A sputtered or ALD film isn't made so, and its structure may differ.", "known_errors": "At 34 sites r²SCAN's search was repeated with twice the effort and another seed. Of their 60 forms, 49 kept their energy within 0.05 eV. Seven came out lower, by up to 0.4 eV (about 30% of r²SCAN's gap), and four higher, by up to 0.75. Forms in five compositions were relaxed again in cells eight times as large, in r²SCAN at the lower cutoff and with no new search. Some bare vacancies then gave their electrons to the band, and fell by 0.4 to 1.5 eV (30% of r²SCAN's gap or more), so the small cell can hold forms that a film wouldn't. They were all three neutral ones whose filled level lay within 0.3 eV of the conduction edge, three of 13 from there to 0.7, and seven of nine at +1 within 0.6, but none of 13 deeper forms. With electrons kept at the defect, 39 levels moved by 0.05 eV (root mean square; 4% of that gap), and 81 formation energies by 0.06, but 20 others, in which more than five atoms move over 0.5 Å, by 0.18 (15%). At the same structures, 16 r²SCAN levels differed in VASP by 0.04 eV, and 40 formation energies by 0.07 (root mean squares; 3 and 5% of the gap). From each method's conduction edge, 29 levels lay on average 0.57 eV higher in r²SCAN than in the RPA with G₀W₀'s edge, and 0.40 higher in HSE06 (19 and 14% of G₀W₀'s gap). DD-PBE0's and HISS's differed from the RPA's by 2 and 5% of it (root mean squares), though their gaps are 17% wider. Where the ionised vacancy barely stays at its site, how far it settles depends on the search. ", "lab_check": "We found no measured thermodynamic level or formation energy of this defect in an amorphous film, so those and their trends with composition are unchecked. In crystalline ZnO, each method makes the vacancy deep, with no stable +1 charge, as is observed. Its filled level's depth there was 32% (1.0 eV) less than its absorption peak's energy in HSE06, which misses our bar of 0.8 eV, and 9 to 11% less in DD-PBE0 and HISS. With no bar set, 53 neutral vacancies' filled levels in amorphous InGaZnO₄ were compared with the mean optical depths of states in two sorts of transistor, which were put down to vacancies only by comparison with DFT. On average HSE06's were 17 and 31% too shallow, DD-PBE0's 36 and 13% too deep, and HISS's within 15%. HSE06's gap of amorphous InGaZnO₄ is 21% under measured ones, and DD-PBE0's and HISS's are 8 to 9% over.", "cell": {"atoms": "In12 Ga36 Zn24 O96", "side_Å": 12.93, "film's_density_g/cm³": 5.48}, "site": "cell 7, site 116 (In2Zn2), an O that was chosen at random, apart from its cell's others", "that_O_in_the_perfect_film": {"its_metals_(and_how_many_O_each_has)": "Zn at 1.97 Å (4 O), Zn at 2.03 Å (4 O), In at 2.08 Å (5 O), In at 2.26 Å (5 O)", "Bader_charge_e": -1.28, "electron's_potential_energy_over_the_mean_at_O_eV": -0.11, "atoms_within_3.5_Å_xyz": "O 0.00 0.00 0.00; Zn 0.95 -1.72 -0.15; Zn 0.85 1.77 -0.54; In -1.73 0.37 -1.09; In 0.11 0.03 2.26; O 1.71 -1.27 1.71; O -0.69 2.12 -1.72; O 1.73 1.93 1.30; O -0.85 1.93 2.23; O -0.33 -3.05 0.43; O -2.48 -1.64 -1.09; O 1.91 0.48 -2.49; O -3.07 1.27 0.30; O 2.83 -1.70 -0.70; Zn 3.33 -0.16 0.67; O -1.35 -1.33 2.88"}, "cell's_gap_eV": {"r²SCAN": 1.64, "HSE06": 2.83, "DD-PBE0": 3.98, "HISS": 3.75, "HSE06, relaxed": 2.88}, "calculated_static_permittivity_in_the_correction": 11.3, "charges": [{"charge": "+2", "starting_structures": "28, of which 1 went to another place or bonding", "film's_change": {"furthest_move": "Zn by 2.02 Å", "move_over_0.5_Å": "4 Zn and 1 O", "bonds_broken": "4 Zn–O", "bonds_made": "2 In–O and 3 Zn–O"}, "atoms_within_3.5_Å_xyz": "In -1.82 0.37 -0.69; O -1.43 -0.56 1.29; In 0.30 0.21 2.19; O 1.58 -1.25 1.39; O -0.74 2.10 -1.39; Zn 1.24 -2.42 -0.39; O 1.69 1.78 1.48; O -2.42 -1.64 -1.10; O 1.86 0.31 -2.55; Zn 3.15 -0.14 0.60; O -0.87 1.98 2.40; O -0.24 -3.26 0.31", "formation_energy_eV": {"r²SCAN": 4.59, "HSE06": 5.03, "DD-PBE0": 6.11, "HISS": 6.23, "HSE06, relaxed": 5.1}, "of_which_the_images'_correction_in_r²SCAN_eV": 0.44, "a_lower_form_one_hop_away": {"hop": "the vacancy moves", "barrier_in_r²SCAN_eV": 0.54, "formation_energy_eV": {"r²SCAN": 4.2, "HSE06": 4.51, "DD-PBE0": 5.52, "HISS": 5.52, "HSE06, relaxed": 4.55}}}, {"charge": "+1", "starting_structures": "4", "trapped_electrons": {"of_the_highest_filled_level": "In with 5 O has 26% (and gains 0.38 e), Zn with 3 O has 10% (and gains 0.10 e)", "closest_of_those_metals": "In–Zn at 3.49 Å, against 3.53 in the perfect film"}, "film's_change": {"furthest_move": "O by 1.56 Å", "move_over_0.5_Å": "1 O and 1 Zn", "bonds_broken": "1 In–O and 1 Zn–O", "bonds_made": "1 In–O and 1 Zn–O"}, "trapped_electrons'_Kohn–Sham_level_eV": {"r²SCAN": -0.73, "HSE06": -1.22, "DD-PBE0": -2.17, "HISS": -1.65, "HSE06, relaxed": -1.34}, "formation_energy_eV": {"r²SCAN": 4.42, "HSE06": 4.55, "DD-PBE0": 5.14, "HISS": 5.36, "HSE06, relaxed": 4.57}, "of_which_the_images'_correction_in_r²SCAN_eV": 0.13}, {"charge": "0", "starting_structures": "35", "trapped_electrons": {"of_the_highest_filled_level": "In with 4 O has 21% (and gains 0.70 e), Zn with 3 O has 20% (and gains 0.44 e)", "closest_of_those_metals": "In–Zn at 2.72 Å, against 3.53 in the perfect film"}, "film's_change": {"furthest_move": "In by 0.91 Å", "move_over_0.5_Å": "1 In and 1 Zn", "bonds_made": "1 In–O and 2 Zn–O"}, "atoms_within_3.5_Å_xyz": "Zn 0.58 -1.28 0.00; In -1.52 0.17 -0.94; Zn 0.95 1.92 -0.79; O 1.26 -1.07 1.85; O 1.80 1.89 1.01; O -0.67 2.10 -1.74; O -0.80 1.80 2.29; O -0.34 -3.03 0.47; O 2.70 -1.44 -0.51; In -0.18 -0.02 3.13; O 1.92 0.67 -2.39; O -2.93 1.27 0.27; Zn 3.14 0.16 0.74; O -2.68 -1.80 -0.91", "trapped_electrons'_Kohn–Sham_level_eV": {"r²SCAN": -1.28, "HSE06": -1.96, "DD-PBE0": -2.97, "HISS": -2.52, "HSE06, relaxed": -1.95}, "formation_energy_eV": {"r²SCAN": 3.54, "HSE06": 3.35, "DD-PBE0": 3.46, "HISS": 3.82, "HSE06, relaxed": 3.34}, "a_lower_form_one_hop_away": {"hop": "the vacancy moves", "barrier_in_r²SCAN_eV": 1.31, "formation_energy_eV": {"r²SCAN": 3.03, "HSE06": 2.89, "DD-PBE0": 2.99, "HISS": 3.35, "HSE06, relaxed": 2.89}}}], "level_(+2/0)_from_the_conduction_edge_eV": {"r²SCAN": -0.53, "HSE06": -0.84, "DD-PBE0": -1.33, "HISS": -1.2, "HSE06, relaxed": -0.88}, "that_level_with_the_lower_forms_one_hop_away_eV": {"r²SCAN": -0.59, "HSE06": -0.81, "DD-PBE0": -1.26, "HISS": -1.09, "HSE06, relaxed": -0.83}, "stable_charge_at_the_conduction_edge,_before_any_hop": {"r²SCAN": "0", "HSE06": "0", "DD-PBE0": "0", "HISS": "0", "HSE06, relaxed": "0"}, "those_methods_agree_on_it": true, "levels_with_every_charge_at_the_chosen_site_eV": {"(+2/+1)": {"r²SCAN": -0.17, "HSE06": -0.48, "DD-PBE0": -0.97, "HISS": -0.87, "HSE06, relaxed": -0.52}, "(+1/0)": {"r²SCAN": -0.89, "HSE06": -1.2, "DD-PBE0": -1.68, "HISS": -1.54, "HSE06, relaxed": -1.23}}, "correlation_energy_U_there,_the_second_electron's_level_less_the_first's_eV": {"r²SCAN": -0.72, "HSE06": -0.72, "DD-PBE0": -0.71, "HISS": -0.66, "HSE06, relaxed": -0.7}, "note_on_the_runs": "A run of rough relaxations has up to four, with the time of all and the steps of the longest.", "run_times": ["rough r²SCAN relaxations of a search, in our DFT code, 26 runs (167 to 168 atoms): 62 to 865 s each on 8 vCPUs (AMD EPYC, Intel Xeon).", "relaxations with a learned potential, and not DFT, 2 runs (167 atoms): 6 s each on one shared H100.", "r²SCAN relaxation and single point, in our DFT code, 3 runs (167 atoms): 258 to 362 s each on 8 vCPUs (AMD EPYC, Intel Xeon).", "single points in HSE06, DD-PBE0, HISS, with the search for lower states, in our DFT code, 3 runs (167 to 168 atoms): 38 to 40 s each on one H200.", "HSE06 relaxation and single point, in our DFT code, 3 runs (167 to 168 atoms): 21 to 30 s each on one H200.", "rough r²SCAN relaxations of a search, in our DFT code, 2 runs (167 atoms): 370 to 409 s each on 4 vCPUs (Intel Xeon).", "single points in HSE06, DD-PBE0, HISS, with the search for lower states, in our DFT code (167 atoms): 117 s on one H100.", "HSE06 relaxation and single point, in our DFT code (167 atoms): 51 s on one H100.", "the molecule O₂ in each method, in our DFT code (2 atoms): 68 s on one H200.", "r²SCAN force constants by finite differences, in our DFT code (168 atoms): 249 s on 8 vCPUs (AMD EPYC).", "rough r²SCAN relaxations of a search, in our DFT code (168 atoms): 10 s on one H200.", "r²SCAN relaxation and single point, in our DFT code (168 atoms): 14 s on one H200.", "single points in r²SCAN, HSE06, DD-PBE0, HISS, with the search for lower states, in our DFT code (168 atoms): 137 s on one H200.", "single points in HSE06, with the search for lower states, in our DFT code (168 atoms): 41 s on one H200."]}